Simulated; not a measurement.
{"formula": "K2NpBr6", "space_group": "P-31m", "property": "refractive index and optical absorption", "method": {"name": "r²SCAN+rVV10 by independent particles, moved to HSE06's gap, without excitons, local fields, phonons or spin–orbit coupling", "program": "dft", "known_error": "We have no test on magnets, and in our tests on 54 other crystals with direct gaps over 1.2 eV, it missed the refractive index measured below the gap by 3% on average."}, "notes": ["Spin–orbit coupling, which is left out, splits a partly filled f shell, and may change the gap and this spectrum markedly.", "The onsets share the error of HSE06's gap. We have no test on such magnets, and in our tests on four magnetic dioxides of actinides HSE06 missed the measured gap by 0.3 eV on average.", "The remaining notes are on the crystal's structure and ground state.", "A partly filled 5f shell has several states in r²SCAN, and a calculation can end in one that is up to 0.1 eV per atom above the lowest, with another gap and another ranking of the magnetic orders.", "The ground state's moments on neptunium are the spins alone, without the orbital moments that spin–orbit coupling brings. The real moments on neptunium, and their order, may be quite different, or they may vanish.", "r²SCAN puts the filled 5f levels of neptunium too high and the empty ones too low, so the real gap may be much wider than r²SCAN's, as it was by 1.5 to 2 eV in our tests of three dioxides.", "With spin–orbit coupling a gap in r²SCAN+rVV10 is usually too narrow, so it needn't be nearer the real one than the gap without.", "r²SCAN+rVV10 can choose the wrong magnetic order, or give one to a crystal that really has none."], "caution": "The crystal's structure or ground state is in some doubt; see the notes after the results.", "values": {"refractive_index_at_long_wavelengths": 1.72, "electronic_permittivity": 2.95, "refractive_index_at_589_nm": 1.76, "refractive_index_at_589_nm_by_polarisation": {"across c": 1.76, "along c": 1.75}, "birefringence_at_long_wavelengths": 0.016, "birefringence_at_589_nm": 0.018, "abbe_number": 24, "onset_of_direct_absorption_at_1_per_μm_eV": 3.79, "onset_above_band_gap_eV": 0.71, "onset_of_direct_absorption_at_10_per_μm_eV": 3.89, "direct_absorption_at_589_nm_per_μm": 0, "efficiency_of_an_ideal_solar_cell_0.5_μm_thick_by_direct_absorption_percent": 0.5}, "structure": {"cell": {"a": 7.929, "c": 6.37}, "sites": [["K", "2c", "1/3", "2/3", 0], ["Np", "1a", 0, 0, 0], ["Br", "6k", 0.2872, 0, 0.2485]], "relaxed_in": "r²SCAN+rVV10", "starting_structure": "a calculated one, made by putting other elements into a structure from the Materials Project or the Crystallography Open Database and relaxing it with the learned potential PET-OMat"}, "ground_state": {"method": "r²SCAN+rVV10", "program": "dft", "energy_above_hull_meV_per_atom": 50, "magnetic_order": "ferromagnetic", "kind_of_order_is_decided_in_this_method": false}, "notes_on_the_results": {"notes": ["Every transition is moved up by 1.42 eV, which makes the least direct gap 3.12 eV, as in HSE06. The band gap in HSE06 is 3.08 eV, and without phonons nothing is absorbed between the two.", "The transition across r²SCAN+rVV10's least direct gap, at L, is forbidden or nearly so: its Kane energy 2|p|²/m is under 0.01 eV. The first transition at that point whose mean Kane energy is 1 eV or more lies 2.86 eV higher.", "Direct absorption that is under 1 per μm, but can still matter in a thick piece, begins at the least direct gap of 3.12 eV.", "The polarisations' onsets lie close together: their spread, from where one reaches 1 per μm to where all do, is 0.01 eV.", "Up to 10 eV, the mean ε₂, smoothed by 0.1 eV, has 7 peaks, of which the lowest in energy and the most prominent are 1.0 at 4.0 eV, 3.8 at 6.1 eV, 3.0 at 7.8 eV and 4.2 at 9.7 eV.", "Sunlight (AM1.5G) offers 1.4 mA/cm² above the band gap of 3.08 eV, of which a film 500 nm thick on a mirror, with no reflection at its front, absorbs 0.2. With only the radiative loss of a perfect absorber with that gap, a film's efficiency would be 0.5%.", "In a magnet one shift for all transitions is crude, and those within an ion's own shell, which colour many such crystals, are missing. Local fields would lower the index and the absorption most for light polarised perpendicular to its layers. In our tests on four layered semiconductors, that index less the one within the layers was 0.2 to 0.6 too high, so a large birefringence may be half the real one, and a small one many times too small or of the wrong sign. With Np, spin–orbit coupling could lower the edge by anything from almost nothing to about 1.2 eV, and no value from this spectrum is corrected for that. If p, d or f levels of Np form a band edge, spin–orbit coupling mixes them, which can brighten a weak or forbidden transition, though not one that parity forbids. r²SCAN+rVV10 misplaces the f levels of Np, so the transitions from or to them are unreliable.", "The remaining notes are on the crystal's structure and ground state.", "The crystal lies 50 meV per atom above another structure of this formula, one from Alexandria in space group P2_1/c.", "The magnetic order is undecided, since the lowest states are too close to rank with confidence.", "The gap depends on the order: in r²SCAN+rVV10 and on the same k-points, another state, with opposed spins and no net moment, has a gap that is 0.12 eV wider."]}, "run_times": {"this_property": ["HSE06 single point, 2 runs (9 atoms, 24 k-points, spin-polarised): 64 to 74 s each on 16 vCPUs (AMD EPYC).", "PBEsol+U single point, 7 runs (9 atoms, 12 k-points, spin-polarised): 4 to 40 s each on 4 vCPUs (AMD EPYC), summing to 2.9 min.", "PBEsol+U search for the lowest filling of the orbitals (9 atoms, 12 k-points, spin-polarised, light settings): 4.1 min on 4 vCPUs (Intel Xeon).", "r²SCAN+rVV10 single point with independent-particle optics, 2 runs (9 atoms, 150 k-points, spin-polarised): 38 s (1 k-point for the optics, 32 empty bands) and 2.4 min (71 empty bands, k·p interpolation between the k-points) on 16 vCPUs (AMD EPYC).", "Together these used 1.9 vCPU-hours."]}}